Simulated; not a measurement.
{"formula": "Mn3Rh5B2", "space_group": "P4/mbm", "property": "relaxed structure and formation energy", "method": {"name": "r²SCAN", "program": "dft", "known_error": "On magnetic metals in our tests, it missed measured formation enthalpies by 0.08 eV per atom and volumes by 2% on average. Its competing phases and elements may have used any of our builds. Put on one zero, their energies agreed within 0.13 meV per atom in nine of ten, but about one magnetic run in fifty ended in another state."}, "notes": ["A learned potential took the relaxation's first steps, and DFT finished it. No distortion of lower symmetry was looked for, except any that an order of spins or orbitals brings, so the crystal may be unstable against one.", "The hull is built from a list of measured and predicted phases of these elements, in the same method. Most of those were relaxed by a learned potential and then loosely by DFT, which in a few left the potential's cell as it was.", "In our tests the cohesive energies of 22 transition metals missed by 0.4 eV per atom on average, and a compound carries its elements' errors in proportion.", "The states at the Fermi level are averaged over about 0.1 eV.", "A label such as Mn1 counts that element's sites, in the structure's order.", "Our list of phases has no other structure of this formula, so none was compared.", "r²SCAN can give a metal moments that are too large, or that the real one lacks, and can choose the wrong order."], "structure": {"cell": {"a": 9.341, "c": 2.896}, "sites": [["Mn", "2a", 0, 0, 0], ["Mn", "4g", 0.1779, 0.6779, 0], ["Rh", "2c", 0, 0.5, 0.5], ["Rh", "8j", 0.0701, 0.2182, 0.5], ["B", "4g", 0.3738, 0.8738, 0]], "relaxed_in": "r²SCAN", "before_relaxation": {"source": "a guess, made by putting other elements into another crystal's structure, and relaxing or resizing it with learned potentials", "space_group": "P4/mbm", "cell": {"a": 9.333, "c": 2.922}, "sites": [["Mn", "2a", 0, 0, 0], ["Mn", "4g", 0.1777, 0.6777, 0], ["Rh", "2c", 0, 0.5, 0.5], ["Rh", "8j", 0.0706, 0.2172, 0.5], ["B", "4g", 0.3727, 0.8727, 0]]}}, "values": {"formation_energy_eV_per_atom": -0.489, "energy_above_hull_meV_per_atom": 0, "cohesive_energy_eV_per_atom": 5.42, "band_gap_eV": 0.0, "states_at_fermi_level_per_eV_per_atom": 0.4, "unenhanced_sommerfeld_coefficient_mJ_per_K2_per_mol_of_atoms": 0.95, "density_g_per_cm3": 9.21, "volume_Å3_per_atom": 12.63, "magnetic_order": "antiferromagnetic", "kind_of_order_is_decided_in_this_method": true, "net_moment_μB_per_formula_unit": 0.0, "dimensions_of_bonding": 3, "is_polar": false, "nearest_neighbours_Å": {"Rh–B": 2.12, "Mn–Rh": 2.58, "Mn–B": 2.59}, "neighbours": {"Mn1": "8 Rh at 2.58 Å and 2 Mn at 2.90 Å", "Mn2": "3 B (1 at 2.59 and 2 at 2.88 Å), 10 Rh (2 at 2.76, 4 at 2.79 and 4 at 2.90 Å) and 2 Mn at 2.90 Å", "Rh1": "4 B at 2.21 Å, 6 Rh (4 at 2.71 and 2 at 2.90 Å) and 4 Mn at 2.76 Å", "Rh2": "2 B at 2.12 Å (86° apart), 6 Mn (2 at 2.58, 2 at 2.79 and 2 at 2.90 Å) and 6 Rh at 2.71 to 3.03 Å", "B": "6 Rh (4 at 2.12 and 2 at 2.21 Å) and 3 Mn (1 at 2.59 and 2 at 2.88 Å)"}, "lowest_mixture_of_other_formulas": [{"formula": "MnRh", "space_group": "Pm-3m", "share_of_atoms": 0.6, "formation_energy_eV_per_atom": -0.42, "structure_is_from": "the Materials Project"}, {"formula": "RhB", "space_group": "P6_3/mmc", "share_of_atoms": 0.4, "formation_energy_eV_per_atom": -0.435, "structure_is_from": "the Materials Project"}], "energy_above_that_mixture_meV_per_atom": -63}, "notes_on_the_results": {"notes": ["The formation energy is relative to antiferromagnetic δ-Mn (lower in r²SCAN than its usual form), fcc Rh and α-rhombohedral B.", "The relaxed crystal is itself among the listed phases, one built by analogy with a form of Mg₃Rh₅B₂."]}, "run_times": {"relaxation_and_ground_state": ["The learned potential PET-OMat, first guess at the structure, which DFT may not use (20 atoms): 7 s on 4 vCPUs (Intel Xeon).", "r²SCAN single point, 5 runs (20 atoms, spin-polarised): from 28 s (40 k-points) to 43 s (128 k-points, light settings) on 4 vCPUs (Intel Xeon), summing to 3.2 min.", "r²SCAN single point, 18 runs (spin-polarised): from 8 s (20 atoms, 126 k-points, light settings) to 1.7 min (40 atoms, 72 k-points, light settings) on 16 vCPUs, summing to 10 min.", "r²SCAN relaxation, 3 runs (spin-polarised): from 13 s (20 atoms, 144 k-points, 5 steps) to 72 s (40 atoms, 72 k-points, 6 steps) on 16 vCPUs, summing to 2.4 min.", "r²SCAN single point with band energies (40 atoms, 180 k-points, bands at 72 k-points, spin-polarised): 3.3 min on 16 vCPUs (Intel Xeon).", "Together these used 4.4 vCPU-hours."]}}